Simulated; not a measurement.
{"material": "amorphous Ga₀.₆Be₀.₄O₀.₇₉N₀.₃₄ on GaN", "family": "amorphous insulators on GaN and silicon carbide", "design": {"channel": "GaN", "host": "Ga", "guest": "Be", "share": 0.4, "nitrogen": 0.3}, "what": "one cell of amorphous Ga₀.₆Be₀.₄O₀.₇₉N₀.₃₄", "formula": "Be26Ga39N21O53", "method": "Quenched from the melt with the learned potential PET-MAD, which also gave the vibrations, and relaxed with its cell in r²SCAN (our DFT code). The gap with vibrations is from one snapshot, so its difference from the gap at rest is noisy. A gap is at Γ. It passes over one filled level for every 20 anions, and up to as many empty ones that are spread over fewer than ten atoms. The optical permittivity is from r²SCAN in VASP.", "check_against_measurements": {"summary": "Barriers for holes were compared with 18 photoemission values from three groups, mostly of simple oxides on GaN. A change of insulator within one group's values was 0.63 eV off, against 1.03 eV for predicting no change, but among the metal oxides alone it was hardly better than predicting no change. Barriers for electrons failed the same check (1.6 eV off, no better than no change), and oxynitrides, the interface's own dipole and the other properties are unchecked.", "properties": {"barrier for holes": {"bar": "missed, with an error in a change of 0.63 eV, where 0.5 was allowed and predicting no change gives 1.03", "least_change_taken_as_resolved": "0.65 eV"}}, "failed": {"barrier for electrons": "an error in a change of 1.63 eV, against a bar of 0.50 and 1.60 for predicting no change"}}, "known_limit": "Against 12 measured cases on GaN and SiC, ten of this method's conduction edges were within about 0.8 eV, as often high as low. MgO's was about 3 eV too low, and that of an oxide of Al and Ti 1.5 eV too high. So a change in the barrier for electrons between insulators was no better than predicting none.", "caveats": ["By our own rule, a cell is partly crystallised if its cations' strongest Bragg peak is over half a perfect crystal's. Glassy ones have 0.15 to 0.4 of it, and some lie between.", "The hybrid's gaps of these glasses can miss those of real films by about 2 eV either way. Silica's is 9.9 eV against a measured 8.9 (Afanas'ev and Stesmans, 2000), and MgO's barriers on GaN are 2.3 eV for holes and 0.1 for electrons, against a measured 1.2 and 2.8 (Supardan and colleagues, 2019)."], "quench_ps": 15.3, "partly_crystallised": false, "density_g_cm3": 4.135, "optical_permittivity_zz": 3.522, "gap_ev": {"r2scan": 2.789, "hse06": 3.776, "dielectric_dependent_pbe0": 4.805, "dielectric_dependent_pbe0_with_vibrations": 4.557}, "cations": {"Be": {"anions_around": 3.269, "median_bond_angstrom": 1.598}, "Ga": {"anions_around": 4.128, "median_bond_angstrom": 1.905}}, "largest_force_left_ev_angstrom": 0.013, "structure_from_learned_potential": {"lattice_angstrom": [[11.814, 0.0, 0.0], [0.0, 11.814, 0.0], [0.0, 0.0, 11.814]], "sites_fractional": [["O", 0.6303, 0.5247, 0.1689], ["Be", 0.2485, 0.8233, 0.7011], ["Ga", 0.3771, 0.8263, 0.1501], ["Be", 0.0097, 0.0069, 0.8504], ["O", 0.1391, 0.9998, 0.3037], ["O", 0.6665, 0.1745, 0.4833], ["Be", 0.543, 0.6234, 0.1351], ["Ga", 0.9746, 0.2211, 0.441], ["N", 0.2322, 0.8991, 0.1214], ["Ga", 0.0167, 0.0448, 0.6512], ["O", 0.0446, 0.9592, 0.9645], ["O", 0.3504, 0.3721, 0.7696], ["Ga", 0.1831, 0.6704, 0.8999], ["Be", 0.779, 0.5587, 0.1948], ["N", 0.2353, 0.814, 0.8449], ["Ga", 0.2387, 0.7334, 0.453], ["O", 0.6984, 0.5409, 0.746], ["Ga", 0.4542, 0.5986, 0.9063], ["O", 0.0472, 0.5899, 0.1855], ["Be", 0.7586, 0.1631, 0.8087], ["O", 0.4591, 0.9402, 0.228], ["O", 0.9596, 0.9325, 0.7547], ["O", 0.6772, 0.3454, 0.3084], ["Be", 0.9132, 0.3465, 0.7736], ["N", 0.8531, 0.8335, 0.951], ["Ga", 0.9855, 0.5443, 0.8041], ["N", 0.2388, 0.7177, 0.6117], ["Be", 0.6396, 0.4804, 0.3027], ["Ga", 0.5168, 0.4501, 0.5014], ["Be", 0.0519, 0.364, 0.9708], ["Ga", 0.2079, 0.0557, 0.1674], ["Ga", 0.4144, 0.2962, 0.2152], ["N", 0.9265, 0.4345, 0.6737], ["O", 0.4218, 0.5168, 0.612], ["N", 0.4441, 0.314, 0.5464], ["O", 0.9361, 0.6781, 0.3633], ["O", 0.4631, 0.9991, 0.8482], ["O", 0.8012, 0.606, 0.5368], ["O", 0.1528, 0.5425, 0.7811], ["Ga", 0.7791, 0.4679, 0.6233], ["Be", 0.9884, 0.4446, 0.546], ["O", 0.5638, 0.6605, 0.0118], ["O", 0.5154, 0.0879, 0.092], ["Ga", 0.2119, 0.2962, 0.0924], ["Ga", 0.5987, 0.9744, 0.1519], ["Ga", 0.6408, 0.4247, 0.8319], ["N", 0.6575, 0.8687, 0.0513], ["Be", 0.9449, 0.9157, 0.0458], ["Be", 0.0521, 0.6499, 0.3067], ["O", 0.4883, 0.0971, 0.6186], ["O", 0.6591, 0.3947, 0.5629], ["Ga", 0.1851, 0.1741, 0.8527], ["Be", 0.9921, 0.4755, 0.1641], ["O", 0.7442, 0.9344, 0.55], ["O", 0.8518, 0.9225, 0.3361], ["O", 0.3203, 0.0706, 0.4793], ["Be", 0.3864, 0.396, 0.6493], ["Ga", 0.7718, 0.0912, 0.5625], ["Be", 0.7623, 0.8853, 0.4305], ["O", 0.0493, 0.1202, 0.7958], ["Be", 0.4568, 0.3234, 0.8448], ["Ga", 0.3246, 0.5466, 0.1236], ["Be", 0.8385, 0.1138, 0.0142], ["O", 0.3877, 0.6966, 0.4402], ["Be", 0.5523, 0.7899, 0.014], ["O", 0.126, 0.2131, 0.4292], ["O", 0.0792, 0.5293, 0.5203], ["O", 0.1127, 0.1703, 0.121], ["Be", 0.7315, 0.874, 0.6657], ["N", 0.5432, 0.5467, 0.3802], ["O", 0.878, 0.0251, 0.1028], ["Ga", 0.9668, 0.6842, 0.0796], ["O", 0.7642, 0.7534, 0.6954], ["O", 0.5353, 0.297, 0.1113], ["Be", 0.4357, 0.0827, 0.2022], ["Be", 0.4395, 0.634, 0.3384], ["O", 0.9906, 0.8314, 0.1521], ["Ga", 0.3276, 0.042, 0.636], ["O", 0.8668, 0.4498, 0.186], ["Be", 0.5003, 0.197, 0.029], ["O", 0.6618, 0.9161, 0.769], ["N", 0.814, 0.6853, 0.1402], ["O", 0.9569, 0.4058, 0.893], ["Ga", 0.7298, 0.9274, 0.9149], ["O", 0.437, 0.2137, 0.9193], ["N", 0.0245, 0.6626, 0.9325], ["O", 0.3558, 0.895, 0.6772], ["O", 0.0518, 0.3745, 0.1053], ["Ga", 0.8475, 0.7736, 0.2715], ["Ga", 0.1265, 0.8525, 0.236], ["Ga", 0.1121, 0.6239, 0.6346], ["O", 0.8191, 0.2736, 0.816], ["N", 0.175, 0.3154, 0.9324], ["O", 0.7291, 0.4014, 0.9639], ["O", 0.4299, 0.8286, 0.9991], ["Ga", 0.5846, 0.2482, 0.6139], ["Ga", 0.2523, 0.441, 0.8648], ["O", 0.6936, 0.1284, 0.6997], ["N", 0.4734, 0.7036, 0.7821], ["Ga", 0.1671, 0.0672, 0.4433], ["Ga", 0.9467, 0.783, 0.83], ["Ga", 0.1991, 0.921, 0.9623], ["Ga", 0.5634, 0.0331, 0.7356], ["O", 0.1487, 0.9978, 0.5849], ["O", 0.5687, 0.702, 0.5777], ["Ga", 0.8316, 0.3631, 0.315], ["Ga", 0.4077, 0.6731, 0.6107], ["Ga", 0.8431, 0.0555, 0.2534], ["O", 0.686, 0.0684, 0.2534], ["O", 0.3, 0.139, 0.7529], ["O", 0.7151, 0.7745, 0.3793], ["Ga", 0.4117, 0.1905, 0.4577], ["O", 0.7605, 0.5444, 0.3348], ["Ga", 0.5999, 0.4225, 0.0502], ["N", 0.1564, 0.733, 0.3277], ["Ga", 0.4044, 0.8474, 0.8369], ["Ga", 0.9758, 0.2362, 0.1527], ["O", 0.5703, 0.3037, 0.7626], ["Be", 0.8552, 0.6821, 0.6359], ["Be", 0.8502, 0.5973, 0.4132], ["Ga", 0.6433, 0.6561, 0.4479], ["N", 0.4182, 0.6613, 0.1972], ["N", 0.8993, 0.2058, 0.29], ["Ga", 0.6241, 0.682, 0.7236], ["O", 0.9216, 0.377, 0.4459], ["N", 0.3043, 0.399, 0.1726], ["Be", 0.3766, 0.1016, 0.8738], ["O", 0.8795, 0.2346, 0.0297], ["Be", 0.7676, 0.779, 0.0496], ["N", 0.4732, 0.1849, 0.3134], ["Be", 0.8361, 0.3276, 0.9426], ["N", 0.9218, 0.1243, 0.5552], ["N", 0.2962, 0.5709, 0.964], ["N", 0.9722, 0.6792, 0.7046], ["O", 0.764, 0.0817, 0.912], ["O", 0.2593, 0.0662, 0.9466], ["N", 0.5079, 0.4492, 0.9195], ["O", 0.3231, 0.1591, 0.1663], ["Ga", 0.6298, 0.1969, 0.3307]]}, "structure_after_r2scan": {"lattice_angstrom": [[12.15, 0.087, -0.137], [0.087, 11.706, -0.069], [-0.137, -0.069, 11.567]], "sites_fractional": [["O", 0.6323, 0.5279, 0.1676], ["Be", 0.2459, 0.8142, 0.7013], ["Ga", 0.3811, 0.8253, 0.15], ["Be", 0.0145, 0.0091, 0.8516], ["O", 0.1351, 0.0006, 0.3013], ["O", 0.6714, 0.1779, 0.4817], ["Be", 0.5443, 0.6245, 0.1342], ["Ga", 0.9652, 0.2211, 0.4437], ["N", 0.236, 0.8941, 0.1238], ["Ga", 0.0167, 0.0441, 0.649], ["O", 0.0485, 0.9562, 0.9662], ["O", 0.3537, 0.3757, 0.7678], ["Ga", 0.1821, 0.6685, 0.9003], ["Be", 0.7807, 0.5595, 0.1907], ["N", 0.2358, 0.8105, 0.8454], ["Ga", 0.2403, 0.7282, 0.4529], ["O", 0.7002, 0.5432, 0.7547], ["Ga", 0.4522, 0.5984, 0.9063], ["O", 0.0415, 0.5855, 0.1915], ["Be", 0.7489, 0.1702, 0.8097], ["O", 0.4667, 0.9356, 0.2306], ["O", 0.9612, 0.9356, 0.7544], ["O", 0.6793, 0.3466, 0.3026], ["Be", 0.91, 0.3482, 0.776], ["N", 0.8543, 0.8382, 0.9494], ["Ga", 0.9872, 0.5464, 0.8037], ["N", 0.2366, 0.7074, 0.6119], ["Be", 0.6441, 0.4838, 0.301], ["Ga", 0.5202, 0.451, 0.4981], ["Be", 0.0503, 0.363, 0.9705], ["Ga", 0.2121, 0.0529, 0.1704], ["Ga", 0.4094, 0.2877, 0.225], ["N", 0.9267, 0.4368, 0.6758], ["O", 0.4274, 0.5167, 0.6092], ["N", 0.4585, 0.3109, 0.547], ["O", 0.9343, 0.6801, 0.3682], ["O", 0.4602, 0.0013, 0.8396], ["O", 0.7994, 0.609, 0.538], ["O", 0.1483, 0.5401, 0.7793], ["Ga", 0.7819, 0.4732, 0.6289], ["Be", 0.9818, 0.4453, 0.5443], ["O", 0.5617, 0.6635, 0.0106], ["O", 0.5097, 0.0841, 0.0912], ["Ga", 0.208, 0.3018, 0.0958], ["Ga", 0.599, 0.9735, 0.1491], ["Ga", 0.6409, 0.4274, 0.8383], ["N", 0.6602, 0.8683, 0.0462], ["Be", 0.9478, 0.9152, 0.0455], ["Be", 0.0487, 0.6469, 0.3155], ["O", 0.4778, 0.0742, 0.602], ["O", 0.6646, 0.4021, 0.5642], ["Ga", 0.1875, 0.1749, 0.8499], ["Be", 0.9885, 0.472, 0.1663], ["O", 0.7429, 0.9338, 0.5503], ["O", 0.849, 0.9238, 0.3381], ["O", 0.3103, 0.0794, 0.4741], ["Be", 0.3962, 0.3946, 0.6474], ["Ga", 0.7714, 0.0903, 0.5636], ["Be", 0.7602, 0.8862, 0.4279], ["O", 0.054, 0.1205, 0.796], ["Be", 0.458, 0.327, 0.847], ["Ga", 0.3302, 0.5436, 0.1252], ["Be", 0.8382, 0.1152, 0.0134], ["O", 0.388, 0.6989, 0.4421], ["Be", 0.554, 0.7933, 0.0092], ["O", 0.112, 0.2204, 0.4347], ["O", 0.0664, 0.5306, 0.5124], ["O", 0.1195, 0.1703, 0.1219], ["Be", 0.7265, 0.8729, 0.6654], ["N", 0.5492, 0.5501, 0.3792], ["O", 0.8819, 0.0255, 0.101], ["Ga", 0.9683, 0.6825, 0.0818], ["O", 0.7632, 0.7541, 0.701], ["O", 0.5279, 0.2952, 0.1189], ["Be", 0.4391, 0.0764, 0.2083], ["Be", 0.4446, 0.6371, 0.3399], ["O", 0.9933, 0.831, 0.1525], ["Ga", 0.3168, 0.0351, 0.6302], ["O", 0.8659, 0.4492, 0.1804], ["Be", 0.4951, 0.1959, 0.0314], ["O", 0.6567, 0.9181, 0.7663], ["N", 0.8176, 0.6852, 0.1361], ["O", 0.9527, 0.4066, 0.8978], ["Ga", 0.7303, 0.9316, 0.9127], ["O", 0.4337, 0.2158, 0.9183], ["N", 0.0273, 0.6638, 0.9335], ["O", 0.3464, 0.8875, 0.6734], ["O", 0.0521, 0.3718, 0.1087], ["Ga", 0.8485, 0.7742, 0.2716], ["Ga", 0.1286, 0.8493, 0.2351], ["Ga", 0.107, 0.6242, 0.63], ["O", 0.8144, 0.2781, 0.8122], ["N", 0.1729, 0.3187, 0.9307], ["O", 0.7255, 0.3935, 0.973], ["O", 0.4342, 0.8348, 0.9985], ["Ga", 0.601, 0.2623, 0.6137], ["Ga", 0.2514, 0.4393, 0.8612], ["O", 0.6848, 0.1315, 0.6972], ["N", 0.4741, 0.7043, 0.7807], ["Ga", 0.1626, 0.0764, 0.4404], ["Ga", 0.9485, 0.7871, 0.83], ["Ga", 0.2005, 0.9204, 0.9624], ["Ga", 0.558, 0.0341, 0.7277], ["O", 0.1465, 0.0011, 0.5821], ["O", 0.5721, 0.705, 0.5784], ["Ga", 0.8299, 0.3615, 0.3079], ["Ga", 0.4117, 0.6746, 0.6121], ["Ga", 0.8415, 0.0559, 0.252], ["O", 0.6891, 0.0711, 0.2462], ["O", 0.2987, 0.1401, 0.7475], ["O", 0.7147, 0.7755, 0.3752], ["Ga", 0.4318, 0.17, 0.4718], ["O", 0.7629, 0.5458, 0.3321], ["Ga", 0.5977, 0.4152, 0.0574], ["N", 0.1536, 0.7278, 0.3284], ["Ga", 0.4017, 0.849, 0.8351], ["Ga", 0.9822, 0.2285, 0.1528], ["O", 0.5723, 0.3054, 0.7671], ["Be", 0.8536, 0.6871, 0.6374], ["Be", 0.8508, 0.5977, 0.414], ["Ga", 0.6487, 0.6584, 0.45], ["N", 0.4221, 0.6606, 0.1968], ["N", 0.8991, 0.2053, 0.2867], ["Ga", 0.6247, 0.6842, 0.7277], ["O", 0.912, 0.378, 0.4469], ["N", 0.305, 0.3974, 0.179], ["Be", 0.3755, 0.1033, 0.8685], ["O", 0.8866, 0.2328, 0.0264], ["Be", 0.7714, 0.7809, 0.0462], ["N", 0.4802, 0.1771, 0.3196], ["Be", 0.8356, 0.3292, 0.9458], ["N", 0.9163, 0.1243, 0.5582], ["N", 0.2986, 0.5698, 0.9625], ["N", 0.9717, 0.6826, 0.7015], ["O", 0.7567, 0.0882, 0.9139], ["O", 0.2618, 0.0643, 0.9433], ["N", 0.5093, 0.4495, 0.9235], ["O", 0.326, 0.1503, 0.1782], ["Ga", 0.6307, 0.1991, 0.3259]]}, "run_times": ["r²SCAN and HSE06 on the channel's crystal in our DFT code (4 atoms): 11 s on 16 vCPUs (Intel Xeon).", "melt, quench and vibrations of the glass with PET-MAD, 6 runs (139 atoms): 2,991 to 3,067 s each on 4 vCPUs (AMD EPYC).", "r²SCAN relaxation of the glass in our DFT code, 6 runs (139 atoms): 211 to 377 s each on 16 vCPUs (AMD EPYC, Intel Xeon).", "levels of the glass in our DFT code, once with HSE06 and twice with dielectric-dependent PBE0, 6 runs (139 atoms): 405 to 695 s each on 16 vCPUs (AMD EPYC, Intel Xeon).", "melt and quench of the insulator on the channel with PET-MAD, 10 runs (325 atoms): 793 to 2,318 s each on 16 vCPUs (AMD EPYC, Intel Xeon).", "r²SCAN relaxation of the stack in our DFT code, 10 runs (415 atoms): 409 to 897 s each on 16 vCPUs (AMD EPYC, Intel Xeon)."]}